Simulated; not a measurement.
{"material": "amorphous Si₃₂Te₆₈", "family": "selector and phase-change alloys", "design": {"base": "Te", "second": "Si", "second_percent": 32, "third": null, "third_percent": 0, "fourth": null, "fourth_percent": 0}, "nominal_atomic_percent": {"Si": 32.0, "Te": 68.0}, "method": "One cell of this glass, which learned potentials quenched from the melt and DFT then relaxed. One cell's values scatter about the glass's. The melts were cooled under a load, which was chosen to bring six trial glasses near their measured densities. So fast a quench leaves more disorder than a real glass has, and the composition may really crystallise or unmix. VASP then calculated the cells in r²SCAN+rVV10 at one k-point, without spin. A cell counts as relaxed if no force is over 0.15 eV/Å. A learned potential proposes how the ions follow a strain or a field, and directions in which it slides are pinned. That can leave one cell's modulus a fifth too high. The moduli are Voigt's averages, an upper bound. Neighbours are counted within 0.4 Å of the sum of their covalent radii but not across four-membered rings, and their means are over the atoms. The mean bond length averages each kind of bond's median. The formation energy is from the elements' crystals and molecules, whose runs had their own cutoff and k-meshes, with no correction. The electrons' responses are plain r²SCAN's. The spectrum is of independent electrons on a finer mesh, with the empty bands raised by HSE06's shift. Tauc's line is fitted where α is 100,000 to 400,000 per cm. The index is at 1550 nm, from that spectrum alone. The index leaves out the defects' absorption, below the Tauc gap or under 0.25 eV in r²SCAN. A nearly gapless cell's index can be a fifth from the others'.", "check_against_measurements": {"summary": "Against measurements on chalcogenide films and glasses, this method's mean error, and its root-mean-square error in a change, were: density 3% low and 4% (32 cases, and 1 with no value); Young's modulus 14% low and 20% (32 cases); index 7% high and 11% (18 cases); dielectric constant κ 4% high and 24% (8 cases, and 2 with no value); Tauc gap 22% low and 29% (27 cases). Over amorphous materials of all sorts, they were 1% high and 2% for 50 bond lengths, and 1% high and 13% for 53 coordination numbers. Between like materials the Tauc gap did no better than predicting no change. There were too few cases to judge dielectric constant κ. No formation energy or thermal conductivity was compared.", "properties": {"density": {"bar": "met", "least_change_taken_as_resolved": "10%"}, "Young's modulus": {"bar": "missed, with an error in a change of 20%, against a bar of 13% and 44% for predicting no change", "least_change_taken_as_resolved": "22%"}, "refractive index": {"bar": "missed, with an error in a change of 11%, against a bar of 3.5% and 22% for predicting no change", "least_change_taken_as_resolved": "13%"}, "mean bond length": {"bar": "missed, with an error in a change of 2.7% among films, against a bar of 2% and 22% for predicting no change", "least_change_taken_as_resolved": "4%"}, "mean coordination number": {"bar": "missed, with an error in a change of 13% (15% among films), against a bar of 10% and 69% for predicting no change", "least_change_taken_as_resolved": "17%"}}, "failed": {"Tauc gap, between like materials": "an error in a change of 29%, against a bar of 9% and 24% for predicting no change"}}, "atoms_in_the_cell": {"Si": 32, "Te": 68}, "density_g_per_cm3": 4.562, "youngs_modulus_gpa": 22.057, "mean_coordination": 2.68, "mean_bond_length_angstrom": 2.559, "formation_energy_ev_per_atom": 0.029, "bulk_modulus_gpa": 16.446, "shear_modulus_gpa": 8.64, "failures": [], "structure_from_the_learned_potential": {"cubic_cell_side_angstrom": 15.139, "positions_angstrom": {"Si": [[9.714, 9.84, 12.95], [14.368, 8.724, 6.173], [5.828, 6.827, 8.744], [11.417, 12.845, 14.501], [8.015, 3.924, 3.906], [3.868, 12.082, 12.044], [14.912, 12.862, 6.909], [0.815, 3.623, 3.81], [7.583, 9.345, 7.389], [12.576, 7.443, 5.473], [12.885, 11.799, 7.598], [12.431, 0.683, 0.321], [9.522, 5.513, 6.339], [6.372, 2.667, 1.382], [1.265, 8.99, 12.17], [14.114, 0.61, 2.009], [6.534, 1.503, 13.088], [10.583, 9.331, 15.071], [5.333, 10.935, 4.719], [11.351, 15.103, 8.865], [8.5, 1.903, 10.66], [3.847, 10.138, 1.954], [2.834, 5.654, 10.759], [5.076, 15.086, 14.061], [10.84, 11.17, 6.416], [3.795, 13.02, 7.989], [1.813, 0.507, 6.336], [14.947, 5.484, 13.334], [0.472, 5.926, 4.251], [7.244, 8.493, 0.042], [0.109, 12.761, 4.619], [11.196, 6.589, 12.716]], "Te": [[9.16, 11.097, 8.324], [14.98, 10.981, 11.866], [12.268, 12.909, 9.788], [5.623, 11.878, 2.364], [5.549, 9.365, 8.862], [8.708, 9.993, 1.461], [9.635, 12.343, 12.799], [3.131, 0.702, 12.704], [13.725, 9.548, 8.452], [5.843, 3.641, 14.249], [9.172, 6.186, 3.933], [8.827, 0.007, 9.029], [2.163, 4.054, 1.668], [11.655, 7.038, 0.03], [1.671, 13.294, 12.162], [8.451, 7.024, 8.277], [4.733, 5.523, 7.02], [8.496, 3.219, 6.318], [0.06, 3.297, 9.379], [5.643, 12.642, 13.782], [13.395, 14.223, 13.735], [5.283, 12.715, 10.038], [11.81, 2.945, 14.53], [11.199, 8.687, 11.303], [13.437, 13.538, 3.038], [3.082, 9.84, 4.377], [7.288, 9.179, 12.742], [1.742, 11.508, 7.941], [9.32, 14.788, 5.424], [2.724, 4.028, 8.813], [5.975, 1.911, 10.688], [10.384, 14.484, 1.018], [8.947, 5.335, 12.708], [2.538, 6.561, 2.977], [13.102, 5.314, 11.574], [5.671, 12.897, 6.255], [12.532, 10.814, 0.334], [8.125, 6.154, 0.275], [14.296, 3.996, 0.222], [14.833, 0.125, 7.683], [4.925, 8.025, 0.972], [1.021, 0.823, 0.516], [11.926, 0.153, 6.374], [13.382, 6.573, 3.25], [2.504, 13.568, 1.06], [0.19, 7.842, 14.195], [3.741, 9.573, 12.295], [5.276, 0.374, 1.431], [12.095, 1.868, 10.426], [1.25, 7.503, 10.108], [5.575, 4.089, 3.298], [14.637, 10.275, 4.132], [10.675, 9.018, 5.011], [14.679, 1.318, 11.302], [3.497, 0.368, 8.211], [8.834, 2.525, 1.983], [0.903, 6.882, 6.561], [5.294, 6.109, 11.151], [1.89, 10.869, 0.51], [2.506, 2.766, 5.477], [9.041, 1.126, 13.024], [2.048, 4.417, 12.819], [9.587, 4.033, 9.93], [13.761, 2.413, 3.755], [11.94, 5.601, 7.113], [7.096, 9.149, 4.946], [9.956, 12.353, 4.369], [2.25, 14.073, 4.394]]}}, "structure_relaxed_by_dft": {"cubic_cell_side_angstrom": 15.161, "positions_angstrom": {"Si": [[9.721, 9.857, 12.929], [14.418, 8.77, 6.148], [5.81, 6.841, 8.719], [11.43, 12.815, 14.579], [8.028, 3.964, 4.062], [3.872, 12.209, 12.083], [14.905, 12.919, 6.929], [0.881, 3.638, 3.812], [7.607, 9.368, 7.394], [12.634, 7.5, 5.43], [12.892, 11.821, 7.538], [12.499, 0.646, 0.348], [9.554, 5.606, 6.443], [6.445, 2.709, 1.531], [1.263, 9.061, 12.188], [14.182, 0.579, 2.033], [6.643, 1.695, 13.182], [10.442, 9.384, 15.093], [5.291, 10.867, 4.725], [11.374, 15.004, 8.884], [8.622, 1.902, 10.697], [3.804, 10.091, 1.85], [2.773, 5.671, 10.698], [5.136, 0.122, 14.078], [10.886, 11.172, 6.362], [3.77, 13.061, 8.035], [1.817, 0.504, 6.391], [14.973, 5.478, 13.344], [0.505, 5.938, 4.26], [7.165, 8.394, 15.098], [0.083, 12.798, 4.648], [11.212, 6.502, 12.603]], "Te": [[9.249, 11.075, 8.309], [15.007, 11.065, 11.967], [12.228, 12.784, 9.774], [5.566, 11.833, 2.377], [5.599, 9.381, 8.917], [8.553, 9.825, 1.496], [9.669, 12.356, 12.828], [3.187, 0.825, 12.726], [13.746, 9.589, 8.421], [5.928, 3.858, 14.478], [9.159, 6.221, 4.036], [8.837, 15.16, 9.086], [2.16, 4.171, 1.637], [11.146, 6.909, 0.036], [1.675, 13.412, 12.182], [8.468, 7.095, 8.36], [4.811, 5.588, 6.929], [8.508, 3.317, 6.471], [0.011, 3.294, 9.449], [5.691, 12.833, 13.787], [13.464, 14.109, 13.853], [5.286, 12.789, 10.072], [11.884, 2.896, 14.524], [11.357, 8.709, 11.4], [13.458, 13.531, 3.025], [3.08, 9.708, 4.27], [7.317, 9.127, 12.672], [1.702, 11.559, 7.992], [9.258, 14.75, 5.519], [2.587, 4.101, 8.714], [6.101, 2.091, 10.78], [10.393, 14.504, 1.011], [8.994, 5.237, 12.317], [2.625, 6.599, 3.043], [13.157, 5.222, 11.547], [5.599, 12.876, 6.229], [12.432, 10.747, 0.499], [8.275, 6.007, 0.131], [14.288, 4.092, 0.255], [14.841, 0.151, 7.727], [4.801, 7.938, 0.751], [1.071, 0.67, 0.512], [11.895, 0.092, 6.381], [13.437, 6.602, 3.211], [2.555, 13.551, 1.184], [0.13, 7.857, 14.179], [3.735, 9.684, 12.227], [5.296, 0.472, 1.449], [12.158, 1.614, 10.559], [1.2, 7.569, 10.13], [5.596, 4.133, 3.42], [14.636, 10.347, 4.131], [10.753, 9.072, 4.904], [14.746, 1.228, 11.365], [3.541, 0.393, 8.241], [8.899, 2.56, 2.162], [0.864, 6.869, 6.578], [5.219, 6.158, 11.128], [1.879, 10.896, 0.408], [2.61, 2.667, 5.372], [9.127, 1.205, 13.09], [2.039, 4.427, 12.78], [9.791, 4.009, 9.869], [13.841, 2.418, 3.748], [12.003, 5.688, 7.109], [7.002, 9.036, 4.986], [9.942, 12.378, 4.347], [2.218, 14.12, 4.418]]}}, "run_times": ["melt and quench on a learned NEP in LAMMPS, and an anneal on PET-MAD-S 1.6, 6 runs (100 atoms): 765 to 2,801 s each on 4 vCPUs (AMD EPYC, Intel Xeon).", "r²SCAN+rVV10 relaxation in VASP, 6 runs (100 atoms): 1,073 to 3,195 s each on 16 vCPUs (AMD EPYC).", "r²SCAN response to a field in VASP, 3 runs (100 atoms): 2,078 to 3,145 s each on 16 vCPUs (AMD EPYC).", "r²SCAN+rVV10 force constants in VASP, 3 runs (100 atoms): 648 to 1,451 s each on 16 vCPUs (AMD EPYC).", "r²SCAN+rVV10 elastic constants in VASP, 6 runs (100 atoms): 855 to 1,484 s each on 16 vCPUs (AMD EPYC, Intel Xeon).", "HSE06 levels in VASP, 4 runs (100 atoms): 207 to 295 s each on 16 vCPUs (AMD EPYC).", "r²SCAN optical spectrum in VASP, 4 runs (100 atoms): 455 to 1,727 s each on 16 vCPUs (AMD EPYC, Intel Xeon).", "r²SCAN response to a field in VASP, with no result: 126 s on 16 vCPUs (AMD EPYC)."]}